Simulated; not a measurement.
{"formula": "Fe2TiGe", "space_group": "Fm-3m", "property": "Mössbauer parameters", "of": {"nucleus": "57Fe"}, "method": {"name": "r²SCAN", "program": "dft", "known_error": "In our tests its isomer shifts missed 37 measured ones by 0.07 mm/s on average, and its splittings were typically a quarter off, but far more in FeSi, FeP and FeSe and where d orbitals are nearly degenerate."}, "notes": ["The parameters are for atoms at rest. Velocities are for the γ ray of 14.41 keV.", "The isomer shift is against α-iron, at room temperature, from the density at the nucleus by a straight line that is fitted to the measured shifts of 37 sites.", "The remaining notes are on the crystal's structure and ground state.", "r²SCAN puts the magnetic metals Cr, Fe and Co too low in energy beside many of their compounds, so one that has been made can seem unstable, most of all where that element is among its competing phases.", "In an intermetallic compound, boride, carbide or silicide of a transition metal, the gap in r²SCAN can be too wide as well as too narrow."], "structure": {"cell": {"a": 5.735}, "sites": [["Fe", "8c", 0.25, 0.25, 0.25], ["Ti", "4a", 0, 0, 0], ["Ge", "4b", 0.5, 0.5, 0.5]], "relaxed_in": "r²SCAN", "starting_structure": "a calculated one from the Open Quantum Materials Database"}, "values": {"sites": {"Fe": {"isomer_shift_mm_per_s": 0.23, "quadrupole_splitting_mm_per_s": 0}}}, "ground_state": {"method": "r²SCAN", "program": "dft", "energy_above_hull_meV_per_atom": 95, "magnetic_order": "none"}, "notes_on_the_results": {"notes": ["By Löwdin's projections, Fe's d orbitals hold 7.10 electrons. These counts move charge from anions to cations, so they compare only between sites with like neighbours, and to about 0.03 electron."]}, "run_times": {"this_property": ["r²SCAN single point with electric field gradients (4 atoms, 9×9×9 k-mesh): 5 s on 4 vCPUs (AMD EPYC).", "r²SCAN single point (4 atoms, 9×9×9 k-mesh): 3 s on 4 vCPUs (AMD EPYC).", "Together these used 32 vCPU-seconds."]}}